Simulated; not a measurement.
{"formula": "Pd2AuBi2", "space_group": "C2/m", "property": "Bader charges", "method": {"name": "r²SCAN, with Bader's analysis of the density", "program": "our DFT code", "known_error": "In our tests on over 100 crystals, our DFT code's and VASP's mean charges of an element differed by 0.01 e in the median, and by about 0.3 e at most, in perchlorates, where our DFT code's match a calculation with all the electrons."}, "notes": ["Sites are numbered by element in the order of the structure's list, and are given only where an element's atoms differ by 0.05 e or more.", "A Bader charge is not an oxidation state: in a salt it's usually smaller, and in an alloy it also counts how the atoms share the space.", "Our own script averages the atoms' charges, and gives any maximum of the density on a bond between two like atoms of a non-metal or metalloid to those atoms.", "Electrons between the atoms, as in an electride, count as an atom's unless the density has a maximum there.", "The values leave out spin–orbit coupling."], "structure": {"cell": {"a": 12.008, "b": 5.166, "c": 8.125, "beta": 121.38}, "sites": [["Pd", "4i", 0.0025, 0, 0.1901], ["Pd", "4i", 0.3754, 0, 0.9753], ["Au", "4i", 0.1362, 0, 0.604], ["Bi", "4i", 0.2324, 0, 0.1542], ["Bi", "4i", 0.4035, 0, 0.6525]], "relaxed_in": "r²SCAN", "starting_structure": "a calculated one from the Alexandria database"}, "values": {"mean_charges_e": {"Pd": -0.32, "Au": -0.41, "Bi": 0.52}, "charges_of_unlike_sites_e": {"Pd1": -0.26, "Pd2": -0.37}, "mean_basin_volumes_Å3": {"Pd": 18.4, "Au": 23.1, "Bi": 23.9}}, "ground_state": {"method": "r²SCAN", "program": "our DFT code", "energy_above_hull_meV_per_atom": 89, "magnetic_order": "none"}, "run_times": {"this_property": ["Our DFT code, r²SCAN single point with Bader charges (10 atoms, 400 k-points): 11 s on 16 vCPUs (AMD EPYC)."]}}